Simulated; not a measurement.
{"formula": "C12H12NO2P", "space_group": "P2_1", "property": "spin–orbit splittings at the band edges", "method": {"name": "r²SCAN with spin–orbit coupling", "program": "dft", "known_error": "In our tests on 11 semiconductors with no atom heavier than tellurium, r²SCAN's split-off energies were typically 5% under the measured ones (in Carrier and Wei, arXiv:cond-mat/0403409), while its gaps are usually too narrow, and its spin splittings have had only one test against measurement (Sakano et al., arXiv:1205.3005)."}, "notes": ["The bands, and so the gap, were made self-consistent with spin–orbit coupling, with no atom moved.", "Coordinates of k are in the reciprocal axes of the conventional cell.", "The remaining notes are on the crystal's structure and ground state.", "In a crystal of molecules, the gap in r²SCAN+rVV10 was typically 35 to 45% narrower than by G₀W₀ in our tests."], "structure": {"cell": {"a": 8.435, "b": 5.668, "c": 11.715, "beta": 104.42}, "sites": [["C", "2a", 0.0273, 0, 0.1985], ["C", "2a", 0.0466, 0.7073, 0.8524], ["C", "2a", 0.0454, 0.3801, 0.1096], ["C", "2a", 0.1853, 0.637, 0.4928], ["C", "2a", 0.1934, 0.9647, 0.2105], ["C", "2a", 0.211, 0.4265, 0.4391], ["C", "2a", 0.2123, 0.3466, 0.122], ["C", "2a", 0.2743, 0.6859, 0.6071], ["C", "2a", 0.2866, 0.138, 0.1723], ["C", "2a", 0.3243, 0.2633, 0.5003], ["C", "2a", 0.3884, 0.5232, 0.6686], ["C", "2a", 0.4121, 0.3102, 0.6149], ["H", "2a", -0.0129, 0.5407, 0.0694], ["H", "2a", 0.0467, 0.3658, 0.7737], ["H", "2a", 0.0958, 0.7636, 0.4462], ["H", "2a", 0.1767, 0.7324, 0.8625], ["H", "2a", 0.1417, 0.3874, 0.3501], ["H", "2a", 0.2501, 0.8016, 0.2485], ["H", "2a", 0.2546, 0.8493, 0.6497], ["H", "2a", 0.2854, 0.4792, 0.0921], ["H", "2a", 0.3561, 0.0866, 0.8572], ["H", "2a", 0.3432, 0.0982, 0.4589], ["H", "2a", 0.4411, 0.85, 0.0232], ["H", "2a", 0.4968, 0.1795, 0.6632], ["P", "2a", 0.4991, 0.5961, 0.816], ["O", "2a", 0.3412, 0.2515, 0.8786], ["O", "2a", 0.4246, 0.8091, 0.8579], ["N", "2a", 0.4977, 0.8424, 0.1115]], "relaxed_in": "r²SCAN+rVV10", "starting_structure": "a measured one from the Crystallography Open Database"}, "values": {"r²SCAN_gap_without_the_coupling_eV": 3.92, "r²SCAN_gap_with_the_coupling_eV": 3.92, "valence_top_at": "near k = (0.42, 0.46, −0.62)", "conduction_bottom_at": "near k = (0, 0.42, 0)", "valence_spin_splitting_meV": 2, "conduction_spin_splitting_meV": 0}, "ground_state": {"method": "r²SCAN+rVV10", "program": "dft", "energy_above_hull_meV_per_atom": 250, "magnetic_order": "none"}, "notes_on_the_results": {"notes": ["Without the coupling, neither edge is a threefold level that lies clear of the other bands, so no split-off energy is given.", "Spins at the valence edge: the band's two branches lie 2.0 meV apart. The edge lies 0.115 Å⁻¹ from the zone-boundary point k = (0.5, 0.5, −0.5), where time reversal makes them meet, and 5.5 meV higher than the band there. That is more than the splitting, so the edge has been moved by something else, and no linear coefficient describes it.", "Spins at the conduction edge: the band's two branches lie within 1 meV of each other. The edge lies 0.092 Å⁻¹ from the zone-boundary point k = (0, 0.5, 0), where time reversal makes them meet, and 18 meV lower than the band there. That is more than the splitting, so the edge has been moved by something else, and no linear coefficient describes it."]}, "run_times": {"this_property": ["r²SCAN single point, 2 runs (56 atoms): 11 s (18 k-points) and 18 s (80 k-points) on 16 vCPUs (AMD EPYC).", "r²SCAN single point with band energies, 4 runs (56 atoms, 18 k-points): from 13 s (bands at 10 k-points) to 35 s (bands at 61 k-points) on 16 vCPUs, summing to 1.7 min.", "r²SCAN+SOC single point with band energies (56 atoms, 18 k-points, with a search for the band edges over many further k-points): 2.1 min on 16 vCPUs (Intel Xeon).", "Together these used 69 vCPU-minutes."]}}